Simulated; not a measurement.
{"formula": "AgPdInF6", "space_group": "P4_2nm", "property": "magnetic ordering temperature, exchange couplings and magnons", "method": {"name": "r²SCAN fit to collinear orders' energies, with a classical Monte Carlo", "program": "The DFT code and UppASD 6.0.2", "known_error": "On insulators in our tests, it came within a quarter of the measured ordering temperature for 8 of 17, and was mostly too high."}, "notes": ["These values belong to the calculated collinear order, which may well not be the real one, and another order would have others.", "The couplings are from the energies of collinear orders, with the relaxed crystal held. 12 runs were made, in cells of up to 36 atoms. The k-meshes have 24 to 75 points.", "The model leaves out anisotropy, which can hold a collinear order against a small gain.", "The Curie–Weiss temperature is much rougher than an ordering temperature, and can have the wrong sign where couplings compete.", "A coupling's neighbours are the number of such pairs that an atom of its first site has, on average.", "With the same couplings, quantum spins S would have mean-field and Curie–Weiss temperatures (S + 1)/S times as large as these classical ones.", "The remaining notes are on the crystal's structure and ground state.", "r²SCAN can choose the wrong magnetic order, or give one to a crystal that really has none."], "caution": "Some of these results are doubtful; see the notes after them.", "values": {"neel_temperature_K": null, "mean_field_temperature_K": null, "curie_weiss_temperature_K": -10, "model_keeps_the_order": false, "magnon_bandwidth_meV": null, "mean_spins_with_what_they_induce_μB": {"Pd": 2.0}, "chief_couplings": [{"pair": "Pd–Pd", "distance_Å": 5.14, "neighbours": 4, "spins": "half opposed", "J_meV": -0.43}, {"pair": "Pd–Pd", "distance_Å": 6.3, "neighbours": 4, "spins": "half opposed", "J_meV": 0.17}, {"pair": "Pd–Pd", "distance_Å": 6.3, "neighbours": 4, "spins": "half opposed", "J_meV": 0.14}, {"pair": "Pd–Pd", "distance_Å": 7.28, "neighbours": 2, "spins": "opposed", "J_meV": -1.11}]}, "structure": {"cell": {"a": 5.144, "c": 10.277}, "sites": [["Ag", "2a", 0, 0, 0], ["Pd", "2a", 0, 0, 0.331], ["In", "2a", 0, 0, 0.6668], ["F", "4c", 0.1777, 0.1777, 0.5052], ["F", "4c", 0.2021, 0.2021, 0.8112], ["F", "4c", 0.2142, 0.2142, 0.1801]], "relaxed_in": "r²SCAN", "starting_structure": "a calculated one from the Alexandria database"}, "ground_state": {"method": "r²SCAN", "program": "dft", "energy_above_hull_meV_per_atom": 41, "magnetic_order": "antiferromagnetic"}, "notes_on_the_results": {"notes": ["They are fitted to E = −Σ J e·e over pairs of unit vectors, so a positive J favours parallel spins. There are 4 couplings, out to 7.3 Å, which take in those of longer bonds. The fit has no separate term for one bond within that reach, at 7.28 Å, so its coupling is either missing or taken in by others. The fit misses the energies by 0.01 meV per spin, where those energies span 3.7 meV per spin.", "All of one atom's couplings add up to: Pd +2.23 meV. In such a sum each counts as positive where it favours this order. In the model, parallel spins lie 2.5 meV per spin above this order, with the structure held.", "Cooled in UppASD, the model ends in a spiral or canted state, 0.11 meV per spin below this order. That gain is 8.7% of the cooled state's energy. In that state the Pd–Pd pairs at 5.14 Å that are parallel in this order have a mean cosine of −0.14, and the Pd–Pd pairs at 5.14 Å that are opposed in this order have a mean cosine of −0.17.", "In a classical Monte Carlo (UppASD) the cooled state orders at 2.5 K, against 9.3 K in mean field. Since that state isn't the collinear order that was calculated, neither of its temperatures is given as a value. In one direction its order has next to no stiffness, since its layers or chains are hardly coupled or since couplings cancel, and a lone layer or chain of such spins never quite orders. So the Monte Carlo's figure is only an estimate: the temperature at which the order spreads across the finite sample that was simulated, or across one of its layers. Whether and where the real crystal orders would depend on its anisotropy and on quantum fluctuations, which are left out.", "The remaining notes are on the crystal's structure and ground state.", "Without a U, the gap in r²SCAN of a compound with moments on an open d shell can be several times too narrow."]}, "run_times": {"this_property": ["r²SCAN single point, 10 runs (36 atoms, spin-polarised): from 14 s (32 k-points) to 31 s (24 k-points) on 16 vCPUs (AMD EPYC), summing to 3.7 min.", "r²SCAN single point, 2 runs (18 atoms, 75 k-points, spin-polarised): 28 to 34 s each on 4 vCPUs (AMD EPYC).", "UppASD, classical Heisenberg Monte Carlo temperature scan with the model's ground state (4 spins and 28 couplings per cell, supercells of some thousands of spins): 41 s on 16 vCPUs (AMD EPYC).", "Together these used 75 vCPU-minutes."]}}